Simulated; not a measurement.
{"formula": "HfSiO4", "space_group": "I4_1/amd", "property": "a dopant's or impurity's charge states, levels and formation energy", "of": {"defect": "Nb on Si's site"}, "series": ["Guests on Si's site in HfSiO4 (I4_1/amd)", "Nb on Si's site in different crystals"], "results": {"r²SCAN": {"method": {"name": "r²SCAN supercell at one k-point, searched from several starting structures in PBEsol, corrected for its size, and set against HSE06's band edges, with the energies of the states that are stable or nearly so from a larger supercell of 252 atoms", "program": "VASP 6.6.1 for the supercells and the alignment of the band edges, and our DFT code for the host's permittivities, gap in HSE06 and competing phases, with our own scripts for the search, the relaxations and the size correction", "known_error": "As it's run here, against 33 measured levels of 4d and 5d metals on a site (21 in Si or Ge), this method was 0.18 eV off on average, or 14% of the gap (35% at worst), and mostly too high, where guessing mid-gap is 26% off. Any that it didn't find in the gap (5) count as at its edge. That passed our mark. As it's run here, 16 levels of single donors were 0.12 eV from measured ones on average, or 39% of their mean depth. It gave no value for 4 more, which may be the harder ones. The tests of the method as it's run here weren't blind: the calculation, and our rules for which values count, were refined after results on those cases had been seen, though nothing was fitted to them. With earlier builds and no larger supercell, a blind test missed our pass mark on 20 donors, whose depths were 0.15 eV from measured ones on average (75% of the mean depth). Formation energies were checked only for 8 interstitial 3d metals in Si, and were 0.43 eV (16%) from measured ones on average, and mostly too low.", "formation_energies": "They are VASP's, all raised by 0.11 eV, which is our DFT code's difference from it on single points at a charge of +1, each with its own elements. That is because VASP's PAW files here are lighter."}, "values": {"host_band_gap_in_HSE06_eV": 7.25, "stable_charges": [1, 0, -1, -4, -5], "further_charges_may_be_stable": true, "transition_levels": [{"charges": "+1/0", "above_valence_band_eV": 4.84, "below_conduction_band_eV": 2.4}, {"charges": "0/-1", "above_valence_band_eV": 5.75, "below_conduction_band_eV": 1.49}, {"charges": "-1/-4", "above_valence_band_eV": 6.44, "below_conduction_band_eV": 0.81}, {"charges": "-4/-5", "above_valence_band_eV": 6.88, "below_conduction_band_eV": 0.37}], "formation_energy_with_fermi_level_at_valence_band_top_eV": {"+1": -2.02, "0": 2.82, "-1": 8.57, "-2": 15.21, "-3": 21.61, "-4": 27.89, "-5": 34.77}, "formation_energy_with_fermi_level_in_mid_gap_eV": 1.6, "growth_for_these_energies": {"favours_the_defect": "most", "chemical_potentials_from_elements_at_0_K_eV": {"Nb": -1.35, "Si": -2.27}, "in_equilibrium_with": ["solid NbO₂ from the Materials Project", "solid HfO₂ from the Materials Project"]}, "unpaired_electrons": {"+1": 0, "0": 1, "-1": 2, "-4": 1, "-5": 0}, "capture_of_a_carrier": {"charge_before": 0, "captures": "hole", "zero_phonon_line_eV": 4.84, "relaxation_energy_eV": 1.12, "mean_phonon_energy_meV": 80, "huang_rhys_factor": 14.1, "classical_barrier_to_nonradiative_capture_eV": 3.07, "emission_peak_if_radiative_eV": 3.72, "emission_width_at_300_K_eV": 0.74}}, "bader_charges": {"method": "Bader's partition of r²SCAN's density in our DFT code, on VASP's structures and spins, in units of e. They are usually much smaller than formal charges.", "by_the_cell's_charge": {"+1": {"guest": 2.74, "atom_that_it_replaces": 3.32, "nearest_neighbours": [{"element": "O", "count": 4, "mean_charge": -1.2, "in_the_perfect_crystal": -1.53}]}, "0": {"guest": 2.36, "atom_that_it_replaces": 3.32, "nearest_neighbours": [{"element": "O", "count": 4, "mean_charge": -1.25, "in_the_perfect_crystal": -1.53}]}, "−1": {"guest": 1.99, "atom_that_it_replaces": 3.32, "nearest_neighbours": [{"element": "O", "count": 4, "mean_charge": -1.28, "in_the_perfect_crystal": -1.53}]}, "−4": {"guest": 1.53, "atom_that_it_replaces": 3.32, "nearest_neighbours": [{"element": "O", "count": 4, "mean_charge": -1.32, "in_the_perfect_crystal": -1.53}]}, "−5": {"guest": 1.32, "atom_that_it_replaces": 3.32, "nearest_neighbours": [{"element": "Si", "count": 1, "mean_charge": 2.07, "in_the_perfect_crystal": 3.32}, {"element": "O", "count": 4, "mean_charge": -1.33, "in_the_perfect_crystal": -1.53}]}}}, "second_code": {"method": "Our DFT code repeated the stable states in r²SCAN as single points on VASP's structures and spins, with its own PAW files and its own energies of the elements. It then searched each for a lower electronic state, with the spin free and the atoms held. The structures, the band edges, any change in a larger supercell and any hydrogen-like estimate are taken from the first calculation, so those aren't checked.", "levels_above_valence_band": {"(+1/0)": {"VASP_eV": 4.84, "dft_eV": 4.87, "difference_as_percent_of_the_gap": 0.3}, "(0/−1)": {"VASP_eV": 5.75, "dft_eV": 5.79, "difference_as_percent_of_the_gap": 0.5}, "(−1/−4)": {"VASP_eV": 6.44, "dft_eV": 6.42, "difference_as_percent_of_the_gap": -0.2}, "(−4/−5)": {"VASP_eV": 6.88, "dft_eV": 6.87, "difference_as_percent_of_the_gap": -0.2}}, "formation_energy_from_the_elements_in_mid_gap": {"VASP_eV": 2.41, "dft_eV": 2.52, "difference_as_percent": 4.7}, "search_by_charge": {"+1": "It found no state more than 0.05 eV lower.", "0": "It found no state more than 0.05 eV lower.", "−1": "It found no state more than 0.05 eV lower.", "−4": "It found no state more than 0.05 eV lower.", "−5": "It found no state more than 0.05 eV lower."}}, "g0w0": {"method": "Our DFT code ran G₀W₀ from r²SCAN, without spin–orbit coupling, on the host's own cell, with a k-mesh of 3×3×3, and on the defect's closed shells, with the supercell's 96 sites and one k-point. A closed shell's quasiparticle gives the level with the atoms held, and our own code corrects that for the cell's size, taking its charge as a point. VASP's energy of the relaxation that follows is added where an electron leaves, and subtracted where one arrives. A level that takes several electrons at once is the mean of its steps. These levels weren't converged in the cell's size or checked against measurements, and a d or f level can depend strongly on the functional from which G₀W₀ starts.", "host's_gap_eV": 8.12, "levels": {"(+1/0)": {"r²SCAN's_level_as_percent_of_HSE06's_gap": 67, "G₀W₀'s_level_above_its_valence_band_eV": 5.26, "as_percent_of_its_gap": 65, "steps": [{"from_charge": 1, "to_charge": 0, "G₀W₀'s_level_with_the_atoms_held_eV": 6.24, "r²SCAN's_relaxation_energy_eV": 0.99, "change_in_a_larger_supercell_eV": 0.01}]}, "(−4/−5)": {"r²SCAN's_level_as_percent_of_HSE06's_gap": 95, "G₀W₀'s_level_above_its_valence_band_eV": 7.44, "as_percent_of_its_gap": 92, "steps": [{"from_charge": -5, "to_charge": -4, "G₀W₀'s_level_with_the_atoms_held_eV": 6.6, "r²SCAN's_relaxation_energy_eV": 0.68, "change_in_a_larger_supercell_eV": 0.16}]}}}}, "HSE06": {"method": {"name": "HSE06 supercell at one k-point, with the atoms relaxed from where r²SCAN left them after a search in PBEsol, and also from where the other hybrid did, and corrected for its size, with r²SCAN's changes of energy in a larger supercell of 252 atoms", "program": "Our DFT code, after the semilocal runs in VASP 6.6.1, with our own scripts for the search, the relaxations and the size correction", "known_error": "As it's run here, against 33 measured levels of 4d and 5d metals on a site (21 in Si or Ge), this method was 0.12 eV off on average, or 10% of the gap (32% at worst), and mostly too high, where guessing mid-gap is 26% off. Any that it didn't find in the gap (6) count as at its edge. That passed our mark. As it's run here, 19 levels of single donors were 0.10 eV from measured ones on average, or 32% of their mean depth. It gave no value for 1 more, which may be the harder ones. The tests of the method as it's run here weren't blind: the calculation, and our rules for which values count, were refined after results on those cases had been seen, though nothing was fitted to them. With an earlier build of VASP, no larger supercell and the atoms held, a blind test missed our pass mark on 20 donors, whose depths were 0.13 eV from measured ones on average (59% of the mean depth)."}, "values": {"host_band_gap_eV": 7.25, "stable_charges": [1, 0, -1, -4, -5], "further_charges_may_be_stable": true, "transition_levels": [{"charges": "+1/0", "above_valence_band_eV": 4.82, "below_conduction_band_eV": 2.43}, {"charges": "0/-1", "above_valence_band_eV": 5.79, "below_conduction_band_eV": 1.45}, {"charges": "-1/-4", "above_valence_band_eV": 6.49, "below_conduction_band_eV": 0.76}, {"charges": "-4/-5", "above_valence_band_eV": 6.93, "below_conduction_band_eV": 0.32}], "capture_of_a_carrier": {"charge_before": 0, "captures": "hole", "zero_phonon_line_eV": 4.82, "relaxation_energy_eV": 1.19, "mean_phonon_energy_meV": 83, "huang_rhys_factor": 14.3, "classical_barrier_to_nonradiative_capture_eV": 2.76, "emission_peak_if_radiative_eV": 3.63, "emission_width_at_300_K_eV": 0.77}}}, "DD-RSH-CAM": {"method": {"name": "DD-RSH-CAM supercell at one k-point, with the atoms relaxed from where r²SCAN left them after a search in PBEsol, and also from where the other hybrid did, and corrected for its size, with r²SCAN's changes of energy in a larger supercell of 252 atoms", "program": "Our DFT code, after the semilocal runs in VASP 6.6.1, with our own scripts for the search, the relaxations and the size correction", "known_error": "As it's run here, against 31 measured levels of 4d and 5d metals on a site (21 in Si or Ge), this method was 0.17 eV off on average, or 13% of the gap (32% at worst), and mostly too high, where guessing mid-gap is 25% off. Any that it didn't find in the gap (6) count as at its edge. That passed our mark. It gave no value for 2 more. As it's run here, 20 levels of single donors were 0.15 eV from measured ones on average, or 50% of their mean depth, and mostly too deep. The tests of the method as it's run here weren't blind: the calculation, and our rules for which values count, were refined after results on those cases had been seen, though nothing was fitted to them. With an earlier build of VASP, no larger supercell and the atoms held, a blind test missed our pass mark on 17 donors, whose depths were 0.19 eV from measured ones on average (79% of the mean depth)."}, "values": {"host_band_gap_eV": 8.89, "stable_charges": [1, 0, -1, -4, -5], "further_charges_may_be_stable": true, "transition_levels": [{"charges": "+1/0", "above_valence_band_eV": 5.72, "below_conduction_band_eV": 3.17}, {"charges": "0/-1", "above_valence_band_eV": 6.71, "below_conduction_band_eV": 2.18}, {"charges": "-1/-4", "above_valence_band_eV": 7.78, "below_conduction_band_eV": 1.12}, {"charges": "-4/-5", "above_valence_band_eV": 8.1, "below_conduction_band_eV": 0.79}], "capture_of_a_carrier": {"charge_before": 0, "captures": "hole", "zero_phonon_line_eV": 5.72, "relaxation_energy_eV": 1.33, "mean_phonon_energy_meV": 88, "huang_rhys_factor": 15.2, "classical_barrier_to_nonradiative_capture_eV": 3.63, "emission_peak_if_radiative_eV": 4.39, "emission_width_at_300_K_eV": 0.83}}}}, "agreement": "The functionals r²SCAN, HSE06 and DD-RSH-CAM agree that this defect can turn positive (a donor level) or negative (an acceptor level), and that it is stable at a charge of +1, 0, −1, −4 and −5. A level counts here however deep it is, and needn't dope the crystal. Further charges may be stable in each. Of the levels that can be compared, (0/−1) differs most: r²SCAN, HSE06 and DD-RSH-CAM put it 79%, 80% and 75% of the way up their gaps, and differ by 5% of the gap. These results aren't independent: the hybrids start from r²SCAN's structures and spins, or from each other's, and try no other charge, and r²SCAN takes HSE06's band edges.", "formation_energy_from_the_elements_in_mid_gap": {"about": "The guest comes from its element at 0 K, and any atom that it replaces returns to its own, so no compound limits their chemical potentials. The Fermi level is in the middle of HSE06's gap, and each method has its own lowest charge there. The elements have r²SCAN's structures and magnetic orders in each method, but for weak moments and moves worth under 0.05 eV, and any change that r²SCAN found in a larger supercell is added in each. Unless it's noted otherwise, the r²SCAN and rev-vdW-DF2 values are VASP's, shifted by our DFT code's difference from it on single points in r²SCAN. The HSE06 value comes from the same code and supercells as its levels, with no dispersion forces. The rev-vdW-DF2 value comes from single points in VASP on r²SCAN's structures and spins, at each charge within 0.5 eV of the lowest in r²SCAN. HSE06's and rev-vdW-DF2's formation energies haven't been checked against measurements. HSE06's value rests on elemental Nb, and a hybrid is poorly suited to a metal with partly filled d bands.", "r²SCAN": {"program": "VASP, shifted towards our DFT code", "charge": 1, "energy_eV": 2.52}, "HSE06": {"program": "our DFT code", "charge": 1, "energy_eV": 2.48, "by_charge_with_fermi_level_at_valence_band_top_eV": {"+1": -1.14, "0": 3.67, "−1": 9.47, "−4": 28.93, "−5": 35.86}}, "rev-vdW-DF2": {"program": "VASP, shifted towards our DFT code", "charge": 1, "energy_eV": 2.65}, "agreement": {"on_the_sign": "they agree", "spread_eV": 0.17, "spread_as_percent_of_the_mean_size": 7}}, "explaining_quantities": {"about": "These are for the first supercell, and the charges that came out stable, except those whose energy is only an estimate. Each functional relaxes from the last one's structure, and stops once it's predicted to gain under 8 meV more (16 in r²SCAN, after its first step), so distances may be a few hundredths of an Å off its own minimum, or still the last one's. One k-point can split bonds that should be equal, by as much as 6% for a soft centre in a narrow gap, and so a splitting of that size doesn't show a real distortion. A guest's move off its site may be false too. Orbitals are Kohn–Sham ones at the supercell's one k-point, which misses the band edges, and count from that functional's own valence-band top with no correction for the cell's charge, so they aren't transition levels. The nearest atoms needn't all be bonded.", "host_band_edges_on_r²SCAN's_structure_with_the_mean_potentials_aligned": {"r²SCAN": {"valence_band_top_eV": 0.0, "conduction_band_bottom_eV": 5.95}, "HSE06": {"valence_band_top_eV": -0.82, "conduction_band_bottom_eV": 6.43}}, "host_static_permittivity_in_r²SCAN_principal_values": [11.6, 11.6, 11.6], "r²SCAN": {"moments_and_shares": "within VASP's atomic spheres", "nearest_atoms_of_the_replaced_atom_Å": {"O": [1.63, 1.63, 1.63, 1.63]}, "by_charge": {"+1": {"nearest_atoms_Å": {"O": [1.82, 1.82, 1.82, 1.82]}, "guest_off_its_site_Å": 0.0, "largest_move_of_a_host_atom_Å": 0.2, "the_cell's_moment_μB": 0, "highest_filled_orbital": {"eV": -0.05, "percent_on_the_guest": 0}, "lowest_empty_orbital": {"eV": 4.38, "percent_on_the_guest": 69}}, "0": {"nearest_atoms_Å": {"O": [1.87, 1.87, 1.87, 1.87]}, "guest_off_its_site_Å": 0.0, "largest_move_of_a_host_atom_Å": 0.3, "the_cell's_moment_μB": 1, "moment_on_the_guest_μB": 0.67, "highest_filled_orbital": {"eV": 3.91, "percent_on_the_guest": 73}, "lowest_empty_orbital": {"eV": 5.01, "percent_on_the_guest": 66}}, "-1": {"nearest_atoms_Å": {"O": [1.92, 1.92, 1.92, 1.92]}, "guest_off_its_site_Å": 0.0, "largest_move_of_a_host_atom_Å": 0.34, "the_cell's_moment_μB": 2, "moment_on_the_guest_μB": 1.31, "highest_filled_orbital": {"eV": 4.71, "percent_on_the_guest": 71}, "lowest_empty_orbital": {"eV": 5.85, "percent_on_the_guest": 49}}, "-4": {"nearest_atoms_Å": {"O": [1.98, 1.99, 2.01, 2.07], "Si": [2.47]}, "guest_off_its_site_Å": 0.46, "largest_move_of_a_host_atom_Å": 1.72, "the_cell's_moment_μB": 1, "moment_on_the_guest_μB": 0.54, "highest_filled_orbital": {"eV": 3.89, "percent_on_the_guest": 60}, "lowest_empty_orbital": {"eV": 5.16, "percent_on_the_guest": 45}}, "-5": {"nearest_atoms_Å": {"O": [2.02, 2.03, 2.04, 2.1], "Si": [2.42]}, "guest_off_its_site_Å": 0.52, "largest_move_of_a_host_atom_Å": 1.81, "the_cell's_moment_μB": 0, "highest_filled_orbital": {"eV": 4.47, "percent_on_the_guest": 51}, "lowest_empty_orbital": {"eV": 5.64, "percent_on_the_guest": 32}}}}, "HSE06": {"moments_and_shares": "Hirshfeld's and Voronoi's, in our DFT code", "nearest_atoms_of_the_replaced_atom_Å": {"O": [1.62, 1.62, 1.62, 1.62]}, "by_charge": {"+1": {"nearest_atoms_Å": {"O": [1.8, 1.8, 1.8, 1.8]}, "guest_off_its_site_Å": 0.0, "largest_move_of_a_host_atom_Å": 0.18, "the_cell's_moment_μB": 0, "highest_filled_orbital": {"eV": -0.05, "percent_on_the_guest": 0}, "lowest_empty_orbital": {"eV": 5.77, "percent_on_the_guest": 54}}, "0": {"nearest_atoms_Å": {"O": [1.86, 1.86, 1.86, 1.86]}, "guest_off_its_site_Å": 0.0, "largest_move_of_a_host_atom_Å": 0.3, "the_cell's_moment_μB": 1, "moment_on_the_guest_μB": 0.73, "highest_filled_orbital": {"eV": 4.15, "percent_on_the_guest": 61}, "lowest_empty_orbital": {"eV": 6.38, "percent_on_the_guest": 51}}, "-1": {"nearest_atoms_Å": {"O": [1.92, 1.92, 1.92, 1.92]}, "guest_off_its_site_Å": 0.0, "largest_move_of_a_host_atom_Å": 0.35, "the_cell's_moment_μB": 2, "moment_on_the_guest_μB": 1.43, "highest_filled_orbital": {"eV": 4.98, "percent_on_the_guest": 59}, "lowest_empty_orbital": {"eV": 7.12, "percent_on_the_guest": 36}}, "-4": {"nearest_atoms_Å": {"O": [1.98, 1.99, 2.0, 2.06], "Si": [2.46]}, "guest_off_its_site_Å": 0.45, "largest_move_of_a_host_atom_Å": 1.72, "the_cell's_moment_μB": 1, "moment_on_the_guest_μB": 0.61, "highest_filled_orbital": {"eV": 4.33, "percent_on_the_guest": 52}, "lowest_empty_orbital": {"eV": 6.39, "percent_on_the_guest": 34}}, "-5": {"nearest_atoms_Å": {"O": [2.01, 2.03, 2.04, 2.1], "Si": [2.41]}, "guest_off_its_site_Å": 0.51, "largest_move_of_a_host_atom_Å": 1.81, "the_cell's_moment_μB": 0, "highest_filled_orbital": {"eV": 4.98, "percent_on_the_guest": 44}, "lowest_empty_orbital": {"eV": 6.93, "percent_on_the_guest": 21}}}}, "DD-RSH-CAM": {"moments_and_shares": "Hirshfeld's and Voronoi's, in our DFT code", "nearest_atoms_of_the_replaced_atom_Å": {"O": [1.61, 1.61, 1.61, 1.61]}, "by_charge": {"+1": {"nearest_atoms_Å": {"O": [1.79, 1.79, 1.79, 1.79]}, "guest_off_its_site_Å": 0.0, "largest_move_of_a_host_atom_Å": 0.18, "the_cell's_moment_μB": 0, "highest_filled_orbital": {"eV": -0.05, "percent_on_the_guest": 0}, "lowest_empty_orbital": {"eV": 7.41, "percent_on_the_guest": 53}}, "0": {"nearest_atoms_Å": {"O": [1.86, 1.86, 1.86, 1.86]}, "guest_off_its_site_Å": 0.0, "largest_move_of_a_host_atom_Å": 0.3, "the_cell's_moment_μB": 1, "moment_on_the_guest_μB": 0.75, "highest_filled_orbital": {"eV": 4.25, "percent_on_the_guest": 62}, "lowest_empty_orbital": {"eV": 7.97, "percent_on_the_guest": 51}}, "-1": {"nearest_atoms_Å": {"O": [1.93, 1.92, 1.92, 1.93]}, "guest_off_its_site_Å": 0.0, "largest_move_of_a_host_atom_Å": 0.35, "the_cell's_moment_μB": 2, "moment_on_the_guest_μB": 1.48, "highest_filled_orbital": {"eV": 5.27, "percent_on_the_guest": 61}, "lowest_empty_orbital": {"eV": 8.83, "percent_on_the_guest": 24}}, "-4": {"nearest_atoms_Å": {"O": [1.99, 1.99, 1.99, 2.07], "Si": [2.46]}, "guest_off_its_site_Å": 0.43, "largest_move_of_a_host_atom_Å": 1.68, "the_cell's_moment_μB": 1, "moment_on_the_guest_μB": 0.67, "highest_filled_orbital": {"eV": 4.74, "percent_on_the_guest": 55}, "lowest_empty_orbital": {"eV": 8.11, "percent_on_the_guest": 30}}, "-5": {"nearest_atoms_Å": {"O": [2.01, 2.03, 2.04, 2.11], "Si": [2.41]}, "guest_off_its_site_Å": 0.51, "largest_move_of_a_host_atom_Å": 1.79, "the_cell's_moment_μB": 0, "highest_filled_orbital": {"eV": 5.5, "percent_on_the_guest": 46}, "lowest_empty_orbital": {"eV": 8.52, "percent_on_the_guest": 22}}}}}, "structure": {"host": {"relaxed_in": "r²SCAN", "relaxed_by": "our DFT code", "origin_choice": 2, "cell": {"a": 6.581, "c": 5.971}, "sites": [["Hf", "4a", 0, 0.75, 0.125], ["Si", "4b", 0, 0.25, 0.375], ["O", "16h", 0, 0.0654, 0.1948]], "starting_structure": "a measured one from the Crystallography Open Database"}, "defect_in_r²SCAN": {"supercell_vectors_Å": [[6.581, -6.581, 5.971], [6.581, 6.581, 5.971], [-6.581, -6.581, 5.971]], "the_16_nearest_atoms_from_the_guest_by_charge_Å": {"+1": [["O", 1.33, 0.0, 1.23], ["O", 0.0, 1.33, -1.23], ["O", 0.0, -1.33, -1.24], ["O", -1.33, 0.0, 1.24], ["Hf", 0.0, 0.0, 3.11], ["Hf", 0.0, 0.0, -3.11], ["O", 0.0, 2.05, 2.55], ["O", 2.05, 0.0, -2.56], ["O", 0.0, -2.05, 2.56], ["O", -2.05, 0.0, -2.56], ["O", 1.21, -3.27, 0.41], ["O", -1.21, -3.27, 0.41], ["O", -3.27, -1.21, -0.41], ["O", -3.27, 1.21, -0.41], ["O", 3.27, 1.21, -0.41], ["O", -1.21, 3.27, 0.41]], "0": [["O", -0.15, 1.31, -1.32], ["O", 0.16, -1.31, -1.32], ["O", -1.31, 0.15, 1.32], ["O", 1.31, -0.16, 1.32], ["Hf", 0.0, 0.0, 3.08], ["Hf", 0.0, 0.0, -3.09], ["O", 0.05, 2.07, 2.59], ["O", -2.08, -0.05, -2.59], ["O", 2.08, 0.05, -2.59], ["O", -0.05, -2.08, 2.59], ["O", 3.25, 1.2, -0.39], ["O", 1.2, 3.25, 0.39], ["O", -1.2, -3.25, 0.39], ["O", -3.25, -1.21, -0.39], ["O", -1.22, 3.26, 0.42], ["O", -3.26, 1.22, -0.42]], "-1": [["O", 0.0, 1.32, -1.4], ["O", -1.32, -0.01, 1.4], ["O", 1.32, -0.01, 1.4], ["O", -0.01, -1.32, -1.4], ["Hf", 0.0, -0.01, 3.07], ["Hf", 0.0, 0.0, -3.07], ["O", 0.0, 2.09, 2.6], ["O", 2.09, 0.0, -2.6], ["O", -2.1, 0.0, -2.6], ["O", 0.0, -2.1, 2.6], ["O", 3.25, 1.21, -0.41], ["O", 1.21, 3.25, 0.41], ["O", -1.22, 3.25, 0.41], ["O", -3.25, 1.21, -0.41], ["O", 3.25, -1.22, -0.41], ["O", 1.21, -3.25, 0.41]], "-4": [["O", 0.12, -1.68, -1.04], ["O", -1.26, -0.28, 1.51], ["O", 0.87, 1.8, 0.23], ["O", 1.28, -0.58, 1.52], ["Si", -2.29, -0.21, -0.9], ["Hf", -0.08, -0.46, -2.87], ["Hf", -0.11, 2.74, -1.36], ["O", 2.01, -0.31, -2.31], ["Hf", 0.01, -0.39, 3.2], ["O", 0.1, 1.72, 2.79], ["O", -1.22, 2.99, 0.64], ["O", -2.16, -0.4, -2.51], ["Si", 0.13, 2.92, 1.63], ["O", 3.3, 0.78, -0.15], ["O", -3.06, -1.53, -0.13], ["O", -3.32, 0.88, -0.16]], "-5": [["O", -1.28, -0.31, 1.53], ["O", 0.16, -1.77, -0.98], ["O", 0.9, 1.81, 0.32], ["O", 1.27, -0.6, 1.56], ["Si", -2.26, -0.18, -0.86], ["Hf", -0.12, -0.54, -2.79], ["Hf", -0.16, 2.6, -1.29], ["O", 2.0, -0.36, -2.27], ["Hf", -0.01, -0.43, 3.21], ["O", 0.08, 1.69, 2.83], ["O", -1.24, 2.99, 0.71], ["O", -2.2, -0.42, -2.47], ["Si", 0.12, 2.9, 1.68], ["O", 3.27, 0.73, -0.11], ["O", -3.04, -1.56, -0.09], ["O", -3.36, 0.84, -0.12]]}}}, "notes": {"on all the methods": ["Charges from +1 to −5 were calculated, in a supercell of 96 atoms whose images lie 11.1 Å apart. There, at one mean-value k-point, away from Γ, VASP relaxed 113 defect structures with PBEsol, and then, with r²SCAN, the best at each charge that the defect held. A relaxation stops, often at its first step in the second functional, once it is predicted to gain under 4 meV more in the first or 8 meV in the second (16 after its first step), and that gain is counted. One that runs out of steps may have up to 50 meV left. The size correction (after Kumagai and Oba) uses a static permittivity of 11.6. Of the structures in PBEsol, 60 began from random distortions, at charges of +1, 0, −1, −2, −3, −4 and −5. Where PBEsol left other forms near the best there, the lowest few were relaxed in r²SCAN too. Last, six in PBEsol began from the best structure of a nearby charge. That stage, with its finds carried to nearby charges, lowered the first supercell's own state by 0.07 eV at −2, 0.19 eV at −3, 0.85 eV at −4 and 0.73 eV at −5.", "Only the nearest neighbours are listed, so longer bonds may be left out.", "Every value leaves out spin–orbit coupling, which in r²SCAN hardly changes the host's gap.", "The host was relaxed with its symmetry kept. On a coarser k-mesh that both codes took, VASP's gap with the supercell's PAW files differs from our DFT code's in HSE06 by −0.108 eV (−1.5%), and in DD-RSH-CAM by −0.195 eV (−2.2%). The conduction-band bottom is set by our DFT code's gap, so depths below it from VASP's cells would change by as much against VASP's own.", "DD-RSH-CAM's share of exact exchange comes from the electronic permittivity in r²SCAN, and wasn't made self-consistent. Fitted to the screening in the random-phase approximation on r²SCAN's bands, its inverse range is 1.49 Å⁻¹.", "The search can still miss a lower structure. In 91 settled defects of a random sample, twelve further random starting structures at each charge that they held lowered the least energy at some Fermi level by over 0.1 eV in 11, in r²SCAN's first supercell. The median of those falls was 0.4 eV (17% of the gap), and the largest 1.9 eV. Counting unstable charges too, 27 of 424 states fell by over 0.1 eV. This record's values include no such further random structures.", "At a charge of −2 and −3, the stage with random starts replaced the search's earlier state, for a gain of under 0.5 eV. That earlier state didn't go on to any larger supercell or hybrid, where it could be the lower. ", "To scale any error here, 0.1 eV is 1.4% of this crystal's gap in HSE06. The tests and other runs of ours that the methods' notes cite mostly used earlier builds of the programs."], "on r²SCAN": ["Aligned by the mean electrostatic potential, HSE06's valence-band top lies 0.82 eV below r²SCAN's, and its conduction-band bottom 0.48 eV above r²SCAN's, whose gap is 5.95 eV with the supercell's settings. Unless it is said below, a deep level stays put while those edges move, so its depth changes by that edge's shift.", "With r²SCAN, VASP also relaxed the states that are stable or nearly so in a larger supercell, of 252 atoms whose images lie 14.5 Å apart, and corrected them likewise. That changed their energies by −0.05 eV at +1, −0.04 eV at 0, −0.04 eV at −1, +0.04 eV at −2, 0.00 eV at −3, +0.14 eV at −4 and +0.30 eV at −5. The results include those changes, while the structures and the relaxation that follows a capture are the first cell's. Any other charge takes the change of the nearest one that was repeated. Counting from the valence-band top, the first cell alone gave (+1/0) at 4.83 eV; (0/−1) at 5.76 eV; (−1/−4) at 6.38 eV; (−4/−5) at 6.72 eV. A still larger cell might move (−4/−5) by up to as much again, either way.", "The level (−1/−4) takes more than one electron at once (negative U), and there the charge −2 lies 0.20 eV higher and −3 lies 0.16 eV higher.", "At a charge of +1, it has 4 O at 1.82 Å, where Si had 4 O at 1.62 Å. At a charge of 0, with one unpaired electron and 84% of the atoms' spin on one Nb, it has 4 O at 1.87 Å, where Si had 4 O at 1.62 Å. At a charge of −1, with two unpaired electrons and 82% of the atoms' spin on one Nb, it has 4 O at 1.92 Å, where Si had 4 O at 1.62 Å. At a charge of −4, with one unpaired electron and 68% of the atoms' spin on one Nb, it has 4 O at 1.98 to 2.07 Å, where Si had 4 O at 1.62 Å, and lies 0.5 Å off the site, and one O atom has moved 1.7 Å off its site. At a charge of −5, it has 4 O at 2.02 to 2.10 Å and 1 Si at 2.42 Å, where Si had 4 O at 1.62 Å, and lies 0.5 Å off the site, and one O atom has moved 1.8 Å off its site.", "At a charge of 0 the defect can capture a hole from the valence-band top, which frees 4.84 eV. The atoms then move, by 2.2 amu^½ Å in mass-weighted distance, and give 1.12 eV to phonons, so the emission peaks at 3.72 eV. Of that relaxation, 0.37 eV is the correction for the cell's size, mostly for the ions' polarisation beyond it. The motion and its forces are only those within the cell. By the forces that set off that motion, the phonons' mean energy is 80 meV, and so the Huang–Rhys factor is 14. That makes the band 0.70 eV wide at half its height in the cold, and 0.74 eV at 300 K. The two states' parabolas cross 3.1 eV up, which is the classical barrier to capture without light. Any error in HSE06's gap passes into these energies. Stiff modes rule the phonons' mean energy, so the Huang–Rhys factor is a lower bound. This isn't the light of a transition within Nb's own d or f shells, which wasn't calculated. The hole is taken from its band's edge, though by this method it first traps itself in this crystal, by 0.36 eV, which would lower the zero-phonon line by as much. In our tests of an earlier version of this method in GaN, emission peaks were 0.15 to 0.9 eV too low, or 4 to 26% of its gap.", "Where Nb has a partly filled d or f shell, its levels are less sure, since r²SCAN misplaces such a shell. At a charge of −5 the correction for the cell's size is 2.6 eV. It takes the charge as a point, and hasn't been tested here at so high a charge, so what rests on that state is less sure than usual. The search stops at a charge of −5, though the defect may have room for more electrons. So a level may be missing, and the formation energy too high where the Fermi level is high.", "O₂ is taken as no richer than at 1000 K and 1 bar, and all else is at 0 K. With the Fermi level less than 2.02 eV above the valence-band top, or less than 0.29 eV below the conduction-band bottom, its energy is below zero, so it would form until it had pushed the Fermi level back.", "The supercell's shape and volume were held, and the strain around this Nb reaches its images, so the formation energies may be too high or too low.", "The size correction reaches 2.6 eV in the first supercell, so the energy at a charge of −4 and −5 is less sure. The level (−4/−5) lies inside r²SCAN's own conduction band, and would leave the gap if it moved with that edge to HSE06's. By this method, the last electron at a charge of −5 is bound hardly more deeply, if at all, than one that traps itself in the perfect crystal, which gains 0.55 eV with its self-interaction avoided. So it may belong or pass to the host, and that charge may not be stable. HSE06 often makes so wide a gap too narrow, by a few tenths of an eV or, in the widest, by over 2 eV, so levels may lie further from one edge or both than is given, and one just inside the true gap may be missed. The edges' error also passes into the formation energies of charged states, and of those with a shallow or localised carrier.", "The chemical potentials rest on energies at 0 K in r²SCAN, by our DFT code, of the elements, the host and any competing phases, each relaxed within its symmetry and searched for lower magnetic states in small cells. Those phases were picked from lists of known and predicted crystals by earlier calculations and learned potentials' estimates, so one may have been missed. Unmeasured cells that seem to be only the host with a little of the guest weren't counted.", "The formation energy depends only on the difference between the two chemical potentials, and other pairs may give the same."], "on HSE06": ["Our DFT code then relaxed the perfect cell and eleven of the defect's structures in HSE06, on the same lattice. The perfect cell's atoms moved by up to 0.01 Å, which gained 0.07 eV, and the defect's structures were given the same moves beforehand. The valence-band top and the gap of 7.24 eV are HSE06's by our DFT code for the crystal's own cell, whose atoms were relaxed likewise, but on a k-mesh and with its symmetry kept. That hardly changed the gap.", "At each structure's end our DFT code searched for a lower electronic state, with the net spin free. The atoms were held in that search, so it can miss a state that is lower only once they have moved. For the states that count it found none more than 0.03 eV lower.", "At a charge of −2 the defect was also relaxed from the structure and spin that it has in DD-RSH-CAM, which gave no clearly lower state that it holds tightly. At a charge of −3 the defect was also relaxed from the structure and spin that it has in DD-RSH-CAM, which gave the state that counts, whose gain on relaxing is from there.", "With r²SCAN, VASP also relaxed the states that are stable or nearly so in a larger supercell, of 252 atoms whose images lie 14.5 Å apart, and corrected them likewise. That changed their energies by −0.05 eV at +1, −0.04 eV at 0, −0.04 eV at −1, +0.04 eV at −2, 0.00 eV at −3, +0.14 eV at −4 and +0.30 eV at −5. HSE06 wasn't run in that cell, and its energies at those charges are given the same changes. A still larger cell might move a level by up to as much again, either way. Any other charge takes the change of the nearest one that was repeated.", "As the Fermi level rises through the gap, the defect's charge goes from +1 to 0, then −1, then −4, then −5. (+1/0) lies 4.82 eV above the valence-band top and 2.43 eV below the conduction-band bottom. (0/−1) lies 5.79 eV above the valence-band top and 1.45 eV below the conduction-band bottom. (−1/−4) lies 6.49 eV above the valence-band top and 0.76 eV below the conduction-band bottom. It takes more than one electron at once (negative U), and there the charge −2 lies 0.24 eV higher and −3 lies 0.11 eV higher. (−4/−5) lies 6.93 eV above the valence-band top and 0.32 eV below the conduction-band bottom.", "Counting from the valence-band top, the study from r²SCAN's energies, in the same gap, has (+1/0) at 4.84 eV; (0/−1) at 5.75 eV; (−1/−4) at 6.44 eV; (−4/−5) at 6.88 eV.", "At a charge of +1, it has 4 O at 1.80 Å, where Si had 4 O at 1.62 Å. At a charge of 0, with one unpaired electron and 73% of the atoms' spin on one Nb, it has 4 O at 1.86 Å, where Si had 4 O at 1.62 Å. At a charge of −1, with two unpaired electrons and 72% of the atoms' spin on one Nb, it has 4 O at 1.92 Å, where Si had 4 O at 1.62 Å. At a charge of −4, with one unpaired electron and 61% of the atoms' spin on one Nb, it has 4 O at 1.98 to 2.06 Å, where Si had 4 O at 1.62 Å, and lies 0.5 Å off the site, and one O atom has moved 1.7 Å off its site. At a charge of −5, it has 4 O at 2.01 to 2.10 Å and 1 Si at 2.41 Å, where Si had 4 O at 1.62 Å, and lies 0.5 Å off the site, and one O atom has moved 1.8 Å off its site.", "The defect's own relaxation in HSE06 gained 0.03 eV at +1, 0.01 eV at 0, 0.01 eV at −1, 0.03 eV at −2, 0.04 eV at −3, 0.02 eV at −4 and 0.02 eV at −5.", "At a charge of 0 the defect can capture a hole from the valence-band top, which frees 4.82 eV. The atoms then move, by 2.2 amu^½ Å in mass-weighted distance, and give 1.19 eV to phonons, so the emission peaks at 3.63 eV. Of that relaxation, 0.38 eV is the correction for the cell's size, mostly for the ions' polarisation beyond it. The motion and its forces are only those within the cell. By the forces that set off that motion, the phonons' mean energy is 83 meV, and so the Huang–Rhys factor is 14. That makes the band 0.74 eV wide at half its height in the cold, and 0.77 eV at 300 K. The two states' parabolas cross 2.8 eV up, which is the classical barrier to capture without light. Any error in HSE06's gap passes into these energies. Stiff modes rule the phonons' mean energy, so the Huang–Rhys factor is a lower bound. This isn't the light of a transition within Nb's own d or f shells, which wasn't calculated. This hybrid's light, as it's calculated here, wasn't checked against measurement.", "Where Nb has a partly filled d or f shell, its levels are less sure, since its starting structures and spins come from semilocal functionals, and a hybrid too can misplace such a shell. At a charge of −5 the correction for the cell's size is 2.9 eV. It takes the charge as a point, and hasn't been tested here at so high a charge, so what rests on that state is less sure than usual. The search stops at a charge of −5, though the defect may have room for more electrons. So a level may be missing where the Fermi level is high.", "In the study in r²SCAN, the last electron at a charge of −5 is bound hardly more deeply, if at all, than one that traps itself in the perfect crystal, which gains 0.55 eV with its self-interaction avoided. So it may belong or pass to the host, and that charge may not be stable. HSE06 often makes so wide a gap too narrow, by a few tenths of an eV or, in the widest, by over 2 eV, so levels may lie further from one edge or both than is given, and one just inside the true gap may be missed."], "on DD-RSH-CAM": ["Our DFT code then relaxed the perfect cell and ten of the defect's structures in DD-RSH-CAM, on the same lattice. The perfect cell's atoms moved by up to 0.01 Å, which gained 0.30 eV, and the defect's structures were given the same moves beforehand. The valence-band top and the gap of 8.89 eV are DD-RSH-CAM's by our DFT code for the crystal's own cell, whose atoms were relaxed likewise, but on a k-mesh and with its symmetry kept. That narrowed the gap by 0.03 eV. DD-RSH-CAM's share of exact exchange falls from 100% at short range to 27% at long range, which is the inverse of the crystal's electronic permittivity, and is half way between at 0.3 Å. Where a band edge is made of d levels whose shell isn't full, DD-RSH-CAM's gap can be far too wide: by 1 to 3 eV in the monoxides from MnO to NiO (Liu et al., 2020, J. Phys.: Condens. Matter 32, 015502). In our tests it is 0.7 eV too wide in TiO₂, whose shell is empty, and in LiCoO₂, whose cobalt has no moment, it is 6.5 eV where HSE06 gives 4.2.", "At each structure's end our DFT code searched for a lower electronic state, with the net spin free. The atoms were held in that search, so it can miss a state that is lower only once they have moved. For the states that count it found none more than 0.03 eV lower.", "At a charge of −3 the defect was also relaxed from the structure and spin that it has in HSE06, which gave no clearly lower state that it holds tightly.", "With r²SCAN, VASP also relaxed the states that are stable or nearly so in a larger supercell, of 252 atoms whose images lie 14.5 Å apart, and corrected them likewise. That changed their energies by −0.05 eV at +1, −0.04 eV at 0, −0.04 eV at −1, +0.04 eV at −2, 0.00 eV at −3, +0.14 eV at −4 and +0.30 eV at −5. DD-RSH-CAM wasn't run in that cell, and its energies at those charges are given the same changes. A still larger cell might move a level by up to as much again, either way. Any other charge takes the change of the nearest one that was repeated.", "As the Fermi level rises through the gap, the defect's charge goes from +1 to 0, then −1, then −4, then −5. (+1/0) lies 5.72 eV above the valence-band top and 3.17 eV below the conduction-band bottom. (0/−1) lies 6.71 eV above the valence-band top and 2.18 eV below the conduction-band bottom. (−1/−4) lies 7.78 eV above the valence-band top and 1.12 eV below the conduction-band bottom. It takes more than one electron at once (negative U), and there the charge −2 lies 0.44 eV higher and −3 lies 0.17 eV higher. (−4/−5) lies 8.10 eV above the valence-band top and 0.79 eV below the conduction-band bottom.", "Counting from the valence-band top, the study from r²SCAN's energies, in HSE06's gap of 7.2 eV, has (+1/0) at 4.84 eV; (0/−1) at 5.75 eV; (−1/−4) at 6.44 eV; (−4/−5) at 6.88 eV. That puts (+1/0) 2.40 eV, (0/−1) 1.49 eV, (−1/−4) 0.81 eV and (−4/−5) 0.37 eV below HSE06's conduction-band bottom.", "At a charge of +1, it has 4 O at 1.79 Å, where Si had 4 O at 1.61 Å. At a charge of 0, with one unpaired electron and 76% of the atoms' spin on one Nb, it has 4 O at 1.86 Å, where Si had 4 O at 1.61 Å. At a charge of −1, with two unpaired electrons and 74% of the atoms' spin on one Nb, it has 4 O at 1.93 Å, where Si had 4 O at 1.61 Å. At a charge of −4, with one unpaired electron and 66% of the atoms' spin on one Nb, it has 4 O at 1.99 to 2.07 Å, where Si had 4 O at 1.61 Å, and lies 0.4 Å off the site, and one O atom has moved 1.7 Å off its site. At a charge of −5, it has 4 O at 2.01 to 2.11 Å and 1 Si at 2.41 Å, where Si had 4 O at 1.61 Å, and lies 0.5 Å off the site, and one O atom has moved 1.8 Å off its site.", "The defect's own relaxation in DD-RSH-CAM gained 0.03 eV at +1, 0.01 eV at 0, 0.02 eV at −1, 0.04 eV at −2, 0.13 eV at −3, 0.07 eV at −4 and 0.07 eV at −5.", "At a charge of 0 the defect can capture a hole from the valence-band top, which frees 5.72 eV. The atoms then move, by 2.2 amu^½ Å in mass-weighted distance, and give 1.33 eV to phonons, so the emission peaks at 4.39 eV. Of that relaxation, 0.39 eV is the correction for the cell's size, mostly for the ions' polarisation beyond it. The motion and its forces are only those within the cell. By the forces that set off that motion, the phonons' mean energy is 88 meV, and so the Huang–Rhys factor is 15. That makes the band 0.80 eV wide at half its height in the cold, and 0.83 eV at 300 K. The two states' parabolas cross 3.6 eV up, which is the classical barrier to capture without light. Any error in DD-RSH-CAM's gap passes into these energies. Stiff modes rule the phonons' mean energy, so the Huang–Rhys factor is a lower bound. This isn't the light of a transition within Nb's own d or f shells, which wasn't calculated. This hybrid's light, as it's calculated here, wasn't checked against measurement.", "Where Nb has a partly filled d or f shell, its levels are less sure, since its starting structures and spins come from semilocal functionals, and a hybrid too can misplace such a shell. At a charge of −5 the correction for the cell's size is 2.8 eV. It takes the charge as a point, and hasn't been tested here at so high a charge, so what rests on that state is less sure than usual. The search stops at a charge of −5, though the defect may have room for more electrons. So a level may be missing where the Fermi level is high.", "In the study in r²SCAN, the last electron at a charge of −5 is bound hardly more deeply, if at all, than one that traps itself in the perfect crystal, which gains 0.55 eV with its self-interaction avoided. So it may belong or pass to the host, and that charge may not be stable."]}, "run_times": ["HSE06 single point, with a search for lower states, in our DFT code, 2 runs (96 atoms): 309 to 658 s each on 8 vCPUs (AMD EPYC, Intel Xeon).", "HSE06 relaxation, with a search for lower states, in our DFT code, 12 runs (96 atoms): 410 to 5,226 s each on 8 vCPUs (AMD EPYC, Intel Xeon).", "HSE06 band edges of the host in our DFT code (12 atoms): 18 s on 16 vCPUs (AMD EPYC).", "HSE06 relaxation of the host's own cell in our DFT code (12 atoms): 39 s on 8 vCPUs (AMD EPYC).", "HSE06 band edges of the host in our DFT code (12 atoms): 88 s on 8 vCPUs (Intel Xeon).", "DD-RSH-CAM single point, with a search for lower states, in our DFT code, 2 runs (96 atoms): 374 to 839 s each on 8 vCPUs (AMD EPYC).", "DD-RSH-CAM relaxation, with a search for lower states, in our DFT code, 11 runs (96 atoms): 620 to 14,806 s each on 8 vCPUs (AMD EPYC, Intel Xeon).", "DD-RSH-CAM band edges of the host in our DFT code (12 atoms): 33 s on 16 vCPUs (AMD EPYC).", "DD-RSH-CAM relaxation of the host's own cell in our DFT code (12 atoms): 637 s on 8 vCPUs (Intel Xeon).", "DD-RSH-CAM band edges of the host in our DFT code (12 atoms): 148 s on 8 vCPUs (Intel Xeon).", "HSE06 single point of a reference in our DFT code, 2 runs (1 to 2 atoms): 11 to 20 s each on 8 vCPUs (AMD EPYC).", "r²SCAN single point, with a search for lower states, in our DFT code, 6 runs (96 atoms): 58 to 162 s each on 8 vCPUs (AMD EPYC).", "r²SCAN single point of a reference in our DFT code, 2 runs (1 to 2 atoms): 3 to 5 s each on 8 vCPUs (AMD EPYC).", "G₀W₀ of the host in our DFT code (12 atoms): 10 s on 16 vCPUs (AMD EPYC).", "G₀W₀ of a doped supercell in our DFT code, 2 runs (96 atoms): 93 to 95 s each on 16 vCPUs (Intel Xeon)."]}